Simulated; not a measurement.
{"formula": "Pt8GaAl2", "space_group": "Immm", "property": "relaxed structure and formation energy", "method": {"name": "r²SCAN", "program": "our DFT code", "known_error": "On alloys and other crystals with few anions or none in our tests, it missed measured formation enthalpies by 0.05 eV per atom and volumes by 1.5% on average. Its competing phases and elements may have used any of our builds. Put on one zero, their energies agreed within 0.13 meV per atom in nine of ten, but about one magnetic run in fifty ended in another state."}, "notes": ["A learned potential took the relaxation's first steps, and DFT finished it. No distortion of lower symmetry was looked for, except any that an order of spins or orbitals brings, so the crystal may be unstable against one.", "The values with spin–orbit coupling rest on a further run, with no atom moved. All the others leave it out. In our tests on six compounds, our DFT code and VASP differed by 0.01 eV per atom on average in the coupling's effect on the formation energy.", "The hull is built from a list of measured and predicted phases of these elements, in the same method. Most of those were relaxed by a learned potential and then loosely by DFT, which in a few left the potential's cell as it was.", "In our tests the cohesive energies of 22 transition metals missed by 0.4 eV per atom on average, and a compound carries its elements' errors in proportion.", "The states at the Fermi level are averaged over about 0.1 eV.", "A label such as Pt1 counts that element's sites, in the structure's order.", "The formation energy is relative to fcc Pt, α-Ga and fcc Al.", "Our list of phases has no other structure of this formula, so none was compared."], "structure": {"cell": {"a": 4.092, "b": 7.197, "c": 11.317}, "sites": [["Pt", "4g", 0, 0.3158, 0], ["Pt", "4i", 0, 0, 0.1363], ["Pt", "8l", 0, 0.2211, 0.3386], ["Ga", "2b", 0, 0.5, 0.5], ["Al", "4j", 0.5, 0, 0.3055]], "relaxed_in": "r²SCAN", "before_relaxation": {"source": "a calculated one from the Alexandria database", "space_group": "Immm", "cell": {"a": 4.123, "b": 7.211, "c": 11.5}, "sites": [["Pt", "4g", 0, 0.3147, 0], ["Pt", "4i", 0, 0, 0.138], ["Pt", "8l", 0, 0.222, 0.3387], ["Ga", "2b", 0, 0.5, 0.5], ["Al", "4j", 0.5, 0, 0.3066]]}}, "values": {"formation_energy_eV_per_atom": -0.617, "energy_above_hull_meV_per_atom": 75, "cohesive_energy_eV_per_atom": 5.66, "band_gap_eV": 0.0, "states_at_fermi_level_per_eV_per_atom": 0.42, "unenhanced_sommerfeld_coefficient_mJ_per_K2_per_mol_of_atoms": 1.0, "density_g_per_cm3": 16.79, "volume_Å3_per_atom": 15.15, "magnetic_order": "none", "formation_energy_with_spin_orbit_eV_per_atom": -0.581, "band_gap_with_spin_orbit_eV": 0.0, "states_at_fermi_level_with_spin_orbit_per_eV_per_atom": 0.43, "dimensions_of_bonding": 3, "is_polar": false, "nearest_neighbours_Å": {"Pt–Ga": 2.56, "Pt–Al": 2.57}, "neighbours": {"Pt1": "2 Al at 2.57 Å, 7 Pt (1 at 2.65, 2 at 2.75 and 4 at 2.76 Å) and 2 Ga at 3.06 Å", "Pt2": "2 Ga at 2.56 Å, 8 Pt (2 at 2.75, 2 at 2.79 and 4 at 2.88 Å) and 2 Al at 2.80 Å", "Pt3": "3 Al (1 at 2.59 and 2 at 2.62 Å), 1 Ga at 2.71 Å and 8 Pt at 2.76 to 3.18 Å", "Ga": "12 Pt (4 at 2.56, 4 at 2.71 and 4 at 3.06 Å)", "Al": "10 Pt at 2.57 to 2.80 Å"}, "shortest_distances_of_other_pairs_Å": {"Ga–Al": 3.46}, "lowest_mixture_of_other_formulas": [{"formula": "Pt3Al", "space_group": "P4/mbm", "share_of_atoms": 0.727, "formation_energy_eV_per_atom": -0.736, "structure_is_from": "the Materials Project"}, {"formula": "Pt2Ga", "space_group": "Pnma", "share_of_atoms": 0.273, "formation_energy_eV_per_atom": -0.576, "structure_is_by_analogy": true}], "energy_above_that_mixture_meV_per_atom": 75}, "notes_on_the_results": {"notes": ["No lower state came from starting with parallel spins."]}, "run_times": {"relaxation_and_ground_state": ["The learned potential PET-MAD, first guess at the structure, which DFT may not use (11 atoms): 22 s on 4 vCPUs (AMD EPYC).", "Our DFT code, r²SCAN single point, 5 runs (11 atoms): from 14 s (48 k-points, spin-polarised) to 52 s (540 k-points) on 4 vCPUs (Intel Xeon), summing to 2.3 min.", "Our DFT code, r²SCAN relaxation, 2 runs (11 atoms, 5 steps): 9 s (540 k-points) and 12 s (288 k-points) on 16 vCPUs.", "Our DFT code, r²SCAN single point with band energies (11 atoms, 300 k-points, bands at 233 k-points): 11 s on 16 vCPUs (AMD EPYC).", "Our DFT code, r²SCAN single point with density of states (11 atoms, 135 k-points, 1,080-point k-mesh for the density of states): 9 s on 16 vCPUs (AMD EPYC).", "Our DFT code, r²SCAN+SOC single point with density of states (11 atoms, 135 k-points, 1,080-point k-mesh for the density of states): 20 s on 16 vCPUs (AMD EPYC).", "Together these used 27 vCPU-minutes."]}}